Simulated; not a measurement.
{"formula": "BaTe", "space_group": "Fm-3m", "property": "core-level shift in X-ray photoemission", "of": {"line": "Te 3d", "reference": "NiTe₂, in space group 164"}, "method": {"name": "r²SCAN without spin–orbit coupling, with a core electron taken out of one atom in a supercell of 32 atoms, and the valence electrons relaxed (ΔSCF). Our own script subtracts the reference crystal's result", "program": "VASP 6.6.1, with our DFT code and pydefect 0.10.1 for a charged supercell's images", "known_error": "In our tests on 31 lines of mostly covalent crystals with a gap and no oxygen or halogen, it missed the measured shifts by 0.3 eV on average, usually too high, and by about 0.9 in diamond, AlN and ZnS, while in ionic oxides most shifts were about 1 eV too high."}, "notes": ["The hole leaves the supercell charged. The screening part includes a correction of +0.35 eV for its periodic images, with the electrons' permittivity of 5.4 that our DFT code gives in r²SCAN.", "Counted from the valence band's top, as the known error's measurements of such crystals are too, a shift tells as much of that top as of the atom's charge. Counted from the Fermi level, as most spectra are, the line would lie higher by up to that top's real distance from the conduction band. The top is r²SCAN's, whose error differs between kinds of state, so a small shift between two crystals with unlike tops may be the functional's.", "If the valence band's top is mainly of the p states of Te, spin–orbit coupling would raise it, and the shift with it, by tenths of an eV.", "A positive shift is a higher binding energy than the reference's. The initial-state part is from the level's depth in the ground state, and the screening part is positive where the hole is screened less well than in the reference. Satellites, vibrations and surfaces are left out.", "The level's depth is from the crystal's own cell, and the screening part from two runs of the supercell with the same settings, with the hole and without. There the hole's atom is a species of its own, and the others may have softer PAW files.", "The reference was calculated at its measured structure.", "The remaining notes are on the crystal's structure and ground state.", "The gap in r²SCAN+rVV10 is typically 20 to 30% too narrow, by our tests.", "With spin–orbit coupling a gap in r²SCAN+rVV10 is usually too narrow, so it needn't be nearer the real one than the gap without."], "values": {"binding_energy_from_the_valence_band_top_eV": 571.16, "binding_energy_shift_eV": -1.46, "initial_state_part_eV": -2.73, "screening_part_eV": 1.27, "counted_from": "the valence band's top", "reference_counted_from": "the Fermi level"}, "structure": {"cell": {"a": 7.016}, "sites": [["Ba", "4a", 0, 0, 0], ["Te", "4b", 0.5, 0.5, 0.5]], "relaxed_in": "r²SCAN+rVV10", "starting_structure": "a measured one from the Crystallography Open Database"}, "ground_state": {"method": "r²SCAN+rVV10", "program": "our DFT code", "energy_above_hull_meV_per_atom": 0, "magnetic_order": "none"}, "run_times": {"this_property": ["Our DFT code, r²SCAN DFPT permittivity and Born charges with their ground state (2 atoms, 6×6×6 k-mesh, 6×6×6 k-mesh for the density and further k-points of its own for the field's response): 10 s on 4 vCPUs (AMD EPYC).", "pydefect, image-charge correction: 2 s on 4 vCPUs (Intel Xeon).", "Its runs, timed or not, include those on its reference."]}}